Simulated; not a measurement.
{"formula": "Ni2Zn", "space_group": "P-3m1", "property": "orbital make-up of the electronic states", "method": {"name": "r²SCAN, with Löwdin's projections of the states", "program": "our DFT code", "known_error": "In our tests on 61 crystals, our DFT code and VASP agreed within 0.05 eV on a centre and 1 point on a share nine times in ten, but another choice of orbitals often changes a share by 10 to 60% of itself, and typically moves a centre by 0.1 eV, or by 0.3 for an early metal's d and 0.7 for a metal's p."}, "notes": ["Our DFT code projects the states on free atoms' orbitals, made orthogonal by Löwdin's method, and our own script averages over energy, so counts and shares are approximate.", "A shell's centre is the mean energy of the middle 80% of its filled states, over all its element's atoms, and its marks are the means around their 10% and 90% points. Its count includes its share of the bonds, so a formally empty shell has one too.", "In our tests against measurement (in arXiv:1505.05245 and arXiv:2007.11150), r²SCAN put the d states of Zn and Cd 1.6 to 3.2 eV too high.", "Energies are from the Fermi level, and states are counted down to −12 eV, or −17 for Zn 3d. A shell may have gaps between its marks, so its centre is a mean and needn't be a level. Weight in a distant band can pull a mark far out, and the centre too.", "Densities of states are of both spins, and are converged to about 5%, except beside narrow peaks and in dips. Those at the Fermi level are averaged over about 0.1 eV, so beside a steep edge they take in its tail.", "The rest of the states lies in shells that aren't named, such as most elements' outer s, or in no orbital, as between the atoms. Most metals' empty p shells aren't projected on, so their neighbours' counts and shares take in part of that weight."], "caution": "The crystal's structure or ground state is in some doubt; see the notes after the results.", "values": {"filled_shells": {"Ni 3d": {"electrons_per_atom": 9.0, "centre_eV": -1.69, "lower_mark_eV": -3.4, "upper_mark_eV": -0.5}, "Zn 3d": {"electrons_per_atom": 10.0, "centre_eV": -7.29, "lower_mark_eV": -7.6, "upper_mark_eV": -6.6}}, "states_at_the_fermi_level_per_eV_per_atom": 0.45, "mean_states_per_eV_per_atom_in_ranges_from_the_fermi_level": {"−1.5 to 0 eV": 1.95, "−0.3 to 0 eV": 0.91, "0 to 0.3 eV": 0.54, "0 to 1.5 eV": 0.41}, "shares_at_the_fermi_level_percent": {"Ni 3d": 84, "Zn 3d": 1, "the rest": 15}, "states_at_the_fermi_level_per_eV_per_atom_of_its_element": {"Ni 3d": 0.57, "Zn 3d": 0.011}}, "structure": {"cell": {"a": 3.977, "c": 4.884}, "sites": [["Ni", "1a", 0, 0, 0], ["Ni", "1b", 0, 0, 0.5], ["Ni", "2d", "1/3", "2/3", 0.1674], ["Zn", "2d", "1/3", "2/3", 0.6764]], "relaxed_in": "r²SCAN", "starting_structure": "a calculated one from the Alexandria database"}, "ground_state": {"method": "r²SCAN", "program": "our DFT code", "energy_above_hull_meV_per_atom": 44, "magnetic_order": "ferromagnetic", "kind_of_order_is_decided_in_this_method": false}, "notes_on_the_results": {"notes": ["Within 1.5 eV of the Fermi level the density of states, per eV and atom and averaged over about 0.1 eV, is highest (2.85) at −0.55 eV. It stays above half of that from −1.73 to −0.28 eV, which reaches beyond those 1.5 eV. Within 1.5 eV of the Fermi level it is lowest (0.32) at the upper end of that range.", "The remaining notes are on the crystal's structure and ground state.", "Another structure of this formula, one built by analogy with a form of Pd₂Zn, in space group Pnma, lies 16 meV per atom below the crystal.", "The magnetic order is undecided, since the lowest states are too close to rank with confidence. DFT often gives a metal weak moments that the real one lacks, so this one's may not be real."]}, "run_times": {"this_property": ["Our DFT code, r²SCAN single point with density of states (6 atoms, 700 k-points, 5,054-point k-mesh for the density of states, spin-polarised): 17 s on 16 vCPUs (AMD EPYC)."]}}